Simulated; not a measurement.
{"formula": "Sr3GeO5", "space_group": "P4/ncc", "property": "relaxed structure and formation energy", "method": {"name": "r²SCAN", "program": "dft", "known_error": "On oxides and halides in our tests, it missed measured formation enthalpies by 0.07 eV per atom and volumes by 1% on average. Its competing phases and elements may have used any of our builds. Put on one zero, their energies agreed within 0.13 meV per atom in nine of ten, but about one magnetic run in fifty ended in another state."}, "notes": ["The hull is built from a list of measured and predicted phases of these elements, in the same method. Most of those were relaxed by a learned potential and then loosely by DFT, which in a few left the potential's cell as it was.", "A label such as Sr1 counts that element's sites, in the structure's order.", "The formation energy is relative to fcc Sr (ferromagnetic in r²SCAN, unlike the real metal; the moments lower that metal by about 8 meV per Sr atom), diamond Ge and O₂ molecules.", "The relaxed crystal is itself among the listed phases, one from the Materials Project.", "The gap in r²SCAN is typically 20 to 30% too narrow, by our tests."], "caution": "Some of these results are doubtful; see the notes after them.", "structure": {"origin_choice": 2, "cell": {"a": 7.074, "c": 11.116}, "sites": [["Sr", "4c", 0.25, 0.25, 0.0114], ["Sr", "8f", 0.0558, 0.9442, 0.25], ["Ge", "4b", 0.75, 0.25, 0], ["O", "4c", 0.25, 0.25, 0.2921], ["O", "16g", 0.0755, 0.663, 0.4023]], "relaxed_in": "r²SCAN", "before_relaxation": {"source": "a calculated one from the Alexandria database", "space_group": "P4/ncc", "origin_choice": 2, "cell": {"a": 7.312, "c": 11.098}, "sites": [["Sr", "4c", 0.25, 0.25, 0.0171], ["Sr", "8f", 0.0416, 0.9584, 0.25], ["Ge", "4b", 0.75, 0.25, 0], ["O", "4c", 0.25, 0.25, 0.2984], ["O", "16g", 0.0687, 0.6869, 0.4016]]}}, "values": {"formation_energy_eV_per_atom": -2.791, "energy_above_hull_meV_per_atom": 6, "cohesive_energy_eV_per_atom": 5.4, "band_gap_eV": 3.67, "gap_is_direct": true, "least_direct_gap_eV": 3.67, "density_g_per_cm3": 4.96, "volume_Å3_per_atom": 15.45, "magnetic_order": "none", "dimensions_of_bonding": 3, "is_polar": false, "nearest_neighbours_Å": {"Ge–O": 1.76, "Sr–O": 2.44}, "neighbours": {"Sr1": "6 O (1 at 2.44, 4 at 2.57 and 1 at 3.12 Å) [4 more O at 3.40 Å]", "Sr2": "8 O (6 at 2.47 to 2.62 and 2 at 3.20 Å)", "Ge": "4 O at 1.76 Å [GeO₄ tetrahedron, angles 104 to 113°]", "O1": "6 Sr (1 at 2.44, 4 at 2.60 and 1 at 3.12 Å)", "O2": "1 Ge at 1.76 Å and 4 Sr (3 at 2.47 to 2.62 and 1 at 3.20 Å)"}, "shortest_distances_of_other_pairs_Å": {"Sr–Ge": 3.39, "Sr–Sr": 3.62}, "lowest_mixture_of_other_formulas": [{"formula": "Sr2GeO4", "space_group": "Pna2_1", "share_of_atoms": 0.778, "formation_energy_eV_per_atom": -2.746, "structure_is_from": "the Materials Project"}, {"formula": "SrO", "space_group": "Fm-3m", "share_of_atoms": 0.222, "formation_energy_eV_per_atom": -2.976, "structure_is_from": "the Materials Project"}], "energy_above_that_mixture_meV_per_atom": 6}, "notes_on_the_results": {"notes": ["DFT reaches this structure both by itself and after a learned potential has taken the relaxation's first steps. No distortion of lower symmetry was looked for, except any that an order of spins or orbitals brings, so the crystal may be unstable against one.", "Through its 6 O, Sr1 shares faces with 4 Sr, and corners with 10 Sr (Sr–O–Sr 100 to 180°) and 4 Ge. Through its 8 O, Sr2 shares faces with 7 Sr, edges with 2 Ge, and corners with 6 Sr and 2 Ge. Through its 4 O, Ge shares edges with 4 Sr, and corners with 8 Sr.", "Another structure of this formula, one built by analogy in space group I4/mcm, lies 18 meV per atom above the crystal.", "Not all of this formula's structures in our list were calculated, and another may lie nearer to the crystal in energy than the one that is 18 meV per atom higher.", "No moments survive from a start with parallel spins.", "The band gap is direct, at Γ."]}, "run_times": {"relaxation_and_ground_state": ["The learned potential PET-MAD, first guess at the structure, which DFT may not use (36 atoms): 14 s on 4 vCPUs (AMD EPYC).", "r²SCAN single point, 2 runs (36 atoms, 16 k-points, spin-polarised): 20 to 27 s each on 4 vCPUs (AMD EPYC).", "r²SCAN single point (36 atoms, 72 k-points): 11 s on 16 vCPUs (AMD EPYC).", "r²SCAN relaxation, 2 runs (36 atoms): 11 s (16 k-points, 5 steps) and 12 s (18 k-points, 7 steps) on 16 vCPUs (AMD EPYC).", "r²SCAN single point with band energies (36 atoms, 16 k-points, bands at 29 k-points): 13 s on 16 vCPUs (AMD EPYC).", "r²SCAN single point with band energies, 3 runs (36 atoms, 16 k-points): from 15 s (bands at 6 k-points) to 16 s (bands at 7 k-points) on 4 vCPUs (AMD EPYC), summing to 46 s.", "Together these used 20 vCPU-minutes."]}}